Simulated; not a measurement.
{"formula": "YScBiTe", "space_group": "R3m", "property": "plasma frequency and Fermi velocity", "method": {"name": "r²SCAN+rVV10", "program": "The DFT code and BoltzTraP2 26.3.1", "known_error": "In our tests on 28 metals, its plasma frequencies missed the measured ones by 13% in the median and were mostly too high, most of all in the magnets Fe and FeSn, at 1.7 and 2.6 times the measured."}, "notes": ["BoltzTraP2 interpolated the bands from 213 irreducible k-points. The sums over the Fermi surface are at 300 K, without spin–orbit coupling. The plasma frequency is Drude's, unscreened. All electrons are taken to have one mean free path λ, which isn't calculated. Correlations that make electrons heavier are left out.", "These are the figures of the magnetic order that is given, and can change much with that order.", "The remaining notes are on the crystal's structure and ground state.", "r²SCAN+rVV10 can give a metal moments that are too large, or that the real one lacks, and can choose the wrong order."], "caution": "The crystal's structure or ground state is in some doubt; see the notes after the results.", "values": {"plasma_frequency_eV": 2.18, "rms_fermi_velocity_1e5_m_per_s": 3.83, "resistivity_times_mean_free_path_1e-16_ohm_m2": 41.3, "lowest_plasma_frequency_eV": 1.69, "highest_plasma_frequency_eV": 2.39, "resistivity_times_mean_free_path_along_best_axis_1e-16_ohm_m2": 34.5, "resistivity_times_mean_free_path_along_worst_axis_1e-16_ohm_m2": 68.9, "spin_polarisation_of_current_percent": -12}, "structure": {"cell": {"a": 4.195, "c": 22.27}, "sites": [["Y", "3a", 0, 0, 0], ["Sc", "3a", 0, 0, 0.1723], ["Bi", "3a", 0, 0, 0.5785], ["Te", "3a", 0, 0, 0.7581]], "relaxed_in": "r²SCAN+rVV10", "starting_structure": "a calculated one from the Alexandria database"}, "ground_state": {"method": "r²SCAN+rVV10", "program": "dft", "energy_above_hull_meV_per_atom": 80, "magnetic_order": "ferromagnetic", "kind_of_order_is_decided_in_this_method": false}, "notes_on_the_results": {"notes": ["The plasma frequency is 2.39 eV in the ab plane and 1.69 along c, with a root mean square of 2.18.", "The resistivity times λ is 34.5 × 10⁻¹⁶ Ω m² in the ab plane and 68.9 along c, with a harmonic mean of 41.3.", "The mean plasma frequency is 1.45 eV for the majority spin and 1.63 eV for the minority spin, which add in squares. In these sums the two spins have 0.19 and 0.16 states per eV and atom, with root-mean-square velocities of 3.47 and 4.19 × 10⁵ m/s. With one relaxation time, the current's spin polarisation is 12%, in favour of the minority spin.", "The remaining notes are on the crystal's structure and ground state.", "The magnetic order is undecided, since the lowest states are too close to rank with confidence."]}, "run_times": {"this_property": ["r²SCAN+rVV10 single point with band energies, 3 runs (4 atoms, 2,048 k-points, spin-polarised): from 27 s (bands at 320 k-points) to 48 s (bands at 213 k-points) on 16 vCPUs (Intel Xeon), summing to 2.0 min.", "BoltzTraP2, band interpolation and Boltzmann transport, 2 runs (4 atoms, 3 bands): 3 s (88 irreducible k-points) and 3 s (213 irreducible k-points) on 4 vCPUs (AMD EPYC).", "Together these used 33 vCPU-minutes."]}}